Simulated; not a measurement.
{"formula": "Cs2BaCeO4", "space_group": "P2/m", "property": "Bader charges", "method": {"name": "r²SCAN, with Bader's analysis of the density", "program": "our DFT code", "known_error": "In our tests on over 100 crystals, our DFT code's and VASP's mean charges of an element differed by 0.01 e in the median, and by about 0.3 e at most, in perchlorates, where our DFT code's match a calculation with all the electrons."}, "notes": ["A Bader charge is not an oxidation state: in a salt it's usually smaller, and in an alloy it also counts how the atoms share the space.", "Our own script averages the atoms' charges, and gives any maximum of the density on a bond between two like atoms of a non-metal or metalloid to those atoms.", "The remaining notes are on the crystal's structure and ground state.", "The gap in r²SCAN is typically 20 to 30% too narrow, by our tests."], "values": {"mean_charges_e": {"Cs": 0.8, "Ba": 1.51, "Ce": 2.27, "O": -1.34}, "mean_basin_volumes_Å3": {"Cs": 32.3, "Ba": 24.4, "Ce": 16.9, "O": 16.5}}, "structure": {"cell": {"a": 6.682, "b": 3.763, "c": 7.237, "beta": 108.98}, "sites": [["Cs", "1a", 0, 0, 0], ["Cs", "1e", 0.5, 0.5, 0], ["Ba", "1f", 0, 0.5, 0.5], ["Ce", "1g", 0.5, 0, 0.5], ["O", "2m", 0.282, 0, 0.6684], ["O", "2n", 0.3024, 0.5, 0.3256]], "relaxed_in": "r²SCAN", "starting_structure": "a calculated one from the Alexandria database"}, "ground_state": {"method": "r²SCAN", "program": "our DFT code", "energy_above_hull_meV_per_atom": 21, "magnetic_order": "none"}, "notes_on_the_results": {"notes": ["The remaining notes are on the crystal's structure and ground state.", "The crystal lies 21 meV per atom above another structure of this formula, one from our own calculations in space group C2/m."]}, "run_times": {"this_property": ["Our DFT code, r²SCAN single point with Bader charges (8 atoms, 240 k-points): 24 s on 4 vCPUs (Intel Xeon)."]}}